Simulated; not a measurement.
{"material": "amorphous SiO₂/largely crystalline HfO₂ with an oxide layer of Sn, at 10.9×10¹⁴ cations/cm²", "family": "thinner and thicker dipole layers between amorphous silica and largely crystalline hafnia", "design": {"dopant": "Sn", "codopant": null, "share": 50, "cations": 12}, "added_cations_1e14_per_cm2": {"Sn": 10.88}, "method": "Learned potentials made this structure. NEP89 quenched the two films, and PET-MAD relaxed them, and then, with every mass set to 25 u, melted the middle of the stack at 5000 K, held it at 3200 K for 4.5 ps, cooled it to 1400 K in 9 ps and then to 100 K, and relaxed it. r²SCAN at 500 eV (PAW, Γ point, dipole correction) then relaxed it for up to 12 steps, towards 0.12 eV/Å. Atoms tagged 0 stayed where the potentials put them, and those tagged 2 moved as one body. The undoped stacks' and crystalline oxides' values were calculated beforehand in the DFT code, with the same PAW files. A threshold shift is the vacuum step of a blank, which is the same stack with a layer of HfO₂, less this stack's. The blank's layer has as many cations as this one. What HSE06 adds to the blank is taken from a blank with eight. No cell was tested for whether bonds still join the silica to the hafnia.", "check_against_measurements": "At this dose the method failed its check. With La, Al and Y, mean shifts from the blank were 0.37 V off, where predicting no shift gives 0.29, though the three came out in the measured order. From the stack with no layer, which wasn't the check's zero, they were 0.20 V off. The measured values were interpolated or scaled from other doses, and the other elements and quantities are unchecked at this one. No measured shift was compared for Sn.", "limits": "There is no silicon channel, gate metal or fixed charge, and the layer was put at the interface by hand. The potentials have no explicit long-range electrostatics. PET-MAD's energies favour large dipoles more than r²SCAN's do, so it probably exaggerates differences between layers. The slab's free faces can set its gap. The melt's height is fixed by an assumed volume for each oxide, which the added thickness mostly repeats.", "note": "This is one small glass. Its step scatters from glass to glass by 0.6 to 1.2 V, depending on the layer, so only the mean of many is a prediction. A state's shares are as the DFT code divides it among the atoms, and another division would give other shares.", "zero_of_the_shifts": "The blank only adds HfO₂ to HfO₂, which should shift nothing, yet its vacuum step lies 0.41 ± 0.05 V from that of the stack with no layer, for an unknown cause. So the zero of these shifts is unsure by about that much, and those from the blank were mostly more negative than the measured ones.", "threshold_shift_of_all_cells_V": {"mean": 0.073, "standard_error": 0.07, "cells": 122, "mean_from_the_stack_with_no_layer": 0.473}, "r2SCAN": {"vacuum_step_hafnia_less_silica_eV": -1.453, "slab_gap_eV": 2.612, "highest_filled_state_shares": {"O": 0.96, "Si": 0.02, "Hf": 0.0, "Sn": 0.01}, "lowest_empty_state_shares": {"O": 0.59, "Si": 0.02, "Hf": 0.04, "Sn": 0.35}, "threshold_shift_V": 0.405, "largest_force_left_eV_per_angstrom": 0.065, "dopants": {"Sn": {"effective_coordination_number": 5.32, "oxygen_bond_angstrom": 2.045, "share_of_its_oxygens_on_Si": 0.31, "share_of_its_oxygens_on_Hf": 0.6}}, "Si_O_Si_bridges": 41, "oxygens_on_one_Si": 14, "O_O_bonds": 0}, "structure_from_the_learned_potentials": {"cell_angstrom": [10.5, 10.5, 31.0], "elements": "O O Si O O Si O O O O Si Si O Si O O Si Si Si O Si O O O Si Si O O O O Si Si O O O O Si O O O O O Si O Si Si O Si O O O O Si O O O O O O O O Si O Si Si Si O O Si O O O O O Hf O O O O O O Hf Hf Hf Hf O Hf Hf O O O O O O O Hf O Hf O O O O O O Hf O Hf Hf O O Hf O Hf O O O O O Hf Hf Hf O O Hf O O O Hf O O O Hf Hf O O Hf O O O O Hf Hf O O O O O O Sn O Sn Sn O O O O Sn O O O Sn Sn Sn O O Sn O Sn O Sn O Sn O O O O O O O Sn", "tags": "100111001101111001110010100101000110100000010100001100010110011111110101211221212111122111112222212112211222112221221111111122221112212212112222111111111111111111111111111111111111", "positions_angstrom": [[2.116, 1.989, 17.541], [4.109, 6.675, 7.594], [1.584, 4.051, 8.117], [9.97, 3.674, 12.184], [7.396, 7.752, 13.588], [9.279, 4.935, 13.092], [2.352, 7.379, 5.841], [8.678, 5.124, 7.734], [3.664, 2.362, 10.055], [8.728, 3.464, 9.854], [1.629, 8.667, 6.562], [6.713, 3.439, 12.892], [0.72, 8.766, 13.233], [1.417, 9.182, 9.649], [5.458, 0.287, 13.248], [1.655, 8.47, 8.188], [7.398, 9.168, 8.65], [2.1, 8.539, 12.463], [6.118, 7.183, 12.767], [2.544, 3.348, 12.122], [3.836, 0.393, 6.419], [2.869, 3.189, 7.649], [4.882, 8.249, 15.635], [0.127, 3.354, 7.953], [9.25, 7.737, 16.968], [7.943, 5.652, 6.37], [7.91, 9.407, 5.55], [10.353, 9.403, 9.993], [6.96, 10.434, 7.73], [1.984, 8.257, 10.846], [5.672, 6.67, 8.014], [6.789, 10.482, 6.109], [5.194, 10.15, 5.869], [2.143, 0.139, 9.71], [5.237, 8.453, 12.267], [5.534, 3.272, 6.776], [9.198, 10.148, 10.849], [0.074, 8.82, 6.074], [6.182, 8.06, 8.71], [6.534, 6.389, 6.683], [7.602, 4.289, 5.498], [2.514, 9.981, 6.167], [3.943, 3.288, 6.42], [4.652, 0.032, 10.62], [9.007, 8.393, 6.276], [4.609, 9.927, 12.132], [3.984, 0.674, 8.025], [2.973, 6.073, 6.588], [8.116, 2.613, 7.401], [3.692, 1.853, 5.665], [7.754, 2.337, 12.236], [1.719, 4.161, 9.731], [9.042, 3.619, 8.249], [3.614, 4.779, 5.766], [7.008, 1.477, 5.465], [6.331, 6.398, 11.352], [8.846, 6.849, 5.723], [9.673, 6.356, 12.513], [5.962, 3.876, 11.506], [8.65, 8.45, 7.874], [5.913, 5.393, 8.982], [3.619, 0.812, 9.601], [9.633, 1.23, 10.834], [8.99, 2.638, 11.233], [2.994, 3.726, 10.63], [5.574, 5.178, 10.599], [2.886, 7.303, 13.076], [3.958, 5.031, 10.594], [7.038, 2.917, 6.235], [7.816, 9.788, 10.06], [1.665, 5.462, 7.339], [3.055, 9.877, 12.619], [0.391, 5.987, 25.529], [2.053, 5.856, 18.47], [2.538, 4.185, 21.402], [8.031, 7.728, 23.52], [5.311, 0.732, 23.715], [7.753, 7.181, 17.06], [8.076, 2.476, 25.474], [1.254, 9.364, 21.723], [0.386, 2.487, 25.534], [6.054, 8.048, 17.491], [2.392, 7.737, 21.472], [0.197, 5.935, 19.604], [5.156, 6.05, 20.116], [0.384, 9.489, 25.535], [6.783, 4.227, 25.102], [7.874, 7.692, 21.413], [9.347, 4.386, 19.946], [9.138, 9.493, 21.79], [9.568, 0.884, 15.938], [6.6, 6.085, 21.56], [8.031, 4.225, 23.516], [8.075, 9.473, 25.48], [5.31, 4.232, 23.712], [1.533, 7.738, 25.106], [0.061, 0.735, 23.718], [5.247, 2.647, 20.206], [2.781, 7.744, 23.519], [7.064, 2.109, 16.921], [6.758, 2.597, 21.62], [8.031, 0.724, 23.522], [5.31, 7.736, 23.714], [9.196, 2.324, 21.668], [8.335, 0.669, 17.427], [0.058, 7.737, 23.719], [4.195, 2.483, 24.001], [6.782, 7.728, 25.104], [4.571, 2.475, 18.194], [9.26, 7.529, 19.928], [1.531, 0.737, 25.109], [8.08, 5.972, 25.475], [9.446, 2.482, 24.003], [6.376, 7.817, 19.648], [5.634, 2.481, 25.529], [2.827, 9.489, 25.479], [6.353, 4.357, 19.819], [5.038, 9.64, 18.247], [7.847, 4.365, 21.359], [3.548, 0.568, 17.878], [7.714, 0.708, 21.384], [0.776, 0.624, 19.924], [8.61, 0.245, 19.56], [5.141, 9.538, 20.339], [2.782, 4.235, 23.516], [2.832, 5.987, 25.47], [2.829, 2.49, 25.477], [9.448, 5.981, 24.002], [1.341, 3.864, 19.584], [7.03, 9.778, 16.373], [3.908, 5.971, 21.817], [9.444, 9.484, 24.006], [6.78, 0.727, 25.106], [3.841, 9.474, 21.922], [5.638, 5.981, 25.526], [4.199, 5.984, 23.997], [4.012, 2.68, 21.82], [0.06, 4.232, 23.718], [1.347, 5.939, 21.319], [9.082, 5.999, 21.967], [1.536, 4.235, 25.104], [4.194, 9.485, 24.004], [5.633, 9.48, 25.532], [2.781, 0.741, 23.522], [2.324, 7.133, 16.122], [1.202, 7.957, 19.58], [0.992, 4.143, 16.764], [9.819, 7.527, 15.367], [2.228, 0.606, 21.487], [1.279, 2.059, 14.663], [9.361, 8.126, 13.383], [2.765, 7.676, 18.103], [2.391, 9.523, 17.576], [4.663, 6.687, 17.947], [2.163, 5.228, 14.485], [4.064, 4.297, 16.345], [3.695, 6.657, 14.712], [3.582, 0.642, 19.959], [9.741, 2.172, 18.148], [3.762, 7.832, 19.98], [5.397, 2.811, 16.181], [0.425, 2.187, 16.464], [5.591, 10.048, 15.044], [6.63, 9.414, 21.689], [10.157, 4.649, 14.468], [10.203, 9.39, 19.923], [10.24, 6.536, 17.549], [1.385, 3.631, 13.6], [3.831, 4.362, 19.784], [10.407, 2.495, 20.038], [4.51, 0.939, 16.001], [2.79, 3.964, 17.953], [5.872, 3.009, 14.189], [7.726, 4.671, 13.325], [8.899, 9.719, 12.353], [9.486, 9.166, 17.693], [5.323, 6.148, 13.768], [6.132, 0.81, 20.047], [1.411, 2.457, 21.662], [0.718, 5.897, 15.825]]}, "structure_after_r2SCAN": {"cell_angstrom": [10.5, 10.5, 31.0], "elements": "O O Si O O Si O O O O Si Si O Si O O Si Si Si O Si O O O Si Si O O O O Si Si O O O O Si O O O O O Si O Si Si O Si O O O O Si O O O O O O O O Si O Si Si Si O O Si O O O O O Hf O O O O O O Hf Hf Hf Hf O Hf Hf O O O O O O O Hf O Hf O O O O O O Hf O Hf Hf O O Hf O Hf O O O O O Hf Hf Hf O O Hf O O O Hf O O O Hf Hf O O Hf O O O O Hf Hf O O O O O O Sn O Sn Sn O O O O Sn O O O Sn Sn Sn O O Sn O Sn O Sn O Sn O O O O O O O Sn", "tags": "100111001101111001110010100101000110100000010100001100010110011111110101211221212111122111112222212112211222112221221111111122221112212212112222111111111111111111111111111111111111", "positions_angstrom": [[2.021, 2.04, 17.288], [4.109, 6.675, 7.594], [1.584, 4.051, 8.117], [10.003, 3.622, 12.08], [7.535, 7.676, 13.454], [9.258, 4.924, 12.92], [2.352, 7.379, 5.841], [8.678, 5.124, 7.734], [3.706, 2.336, 10.018], [8.712, 3.474, 9.836], [1.629, 8.667, 6.562], [6.734, 3.361, 12.704], [0.884, 8.504, 13.144], [1.476, 9.144, 9.652], [5.542, 0.314, 13.052], [1.655, 8.47, 8.188], [7.398, 9.168, 8.65], [2.279, 8.363, 12.382], [6.205, 7.127, 12.727], [2.601, 3.253, 12.076], [3.836, 0.393, 6.419], [2.869, 3.189, 7.649], [4.838, 8.274, 15.412], [0.127, 3.354, 7.953], [9.215, 7.772, 16.723], [7.943, 5.652, 6.37], [7.91, 9.407, 5.55], [10.413, 9.314, 10.02], [6.96, 10.434, 7.73], [2.13, 8.176, 10.759], [5.672, 6.67, 8.014], [6.789, 10.482, 6.109], [5.194, 10.15, 5.869], [2.154, 0.124, 9.738], [5.407, 8.434, 12.182], [5.534, 3.272, 6.776], [9.269, 10.131, 10.799], [0.074, 8.82, 6.074], [6.182, 8.06, 8.71], [6.534, 6.389, 6.683], [7.602, 4.289, 5.498], [2.514, 9.981, 6.167], [3.943, 3.288, 6.42], [4.695, -0.038, 10.51], [9.007, 8.393, 6.276], [4.702, 9.864, 12.012], [3.984, 0.674, 8.025], [2.973, 6.073, 6.588], [8.116, 2.613, 7.401], [3.692, 1.853, 5.665], [7.801, 2.242, 12.142], [1.733, 4.14, 9.73], [9.042, 3.619, 8.249], [3.614, 4.779, 5.766], [7.008, 1.477, 5.465], [6.358, 6.307, 11.332], [8.846, 6.849, 5.723], [9.696, 6.303, 12.278], [5.998, 3.755, 11.315], [8.65, 8.45, 7.874], [5.913, 5.393, 8.982], [3.629, 0.788, 9.584], [9.699, 1.209, 10.692], [9.024, 2.58, 11.143], [3.025, 3.688, 10.597], [5.578, 5.132, 10.558], [3.151, 7.153, 12.922], [3.966, 5.006, 10.602], [7.038, 2.917, 6.235], [7.863, 9.759, 10.065], [1.665, 5.462, 7.339], [3.18, 9.738, 12.578], [0.305, 6.05, 25.167], [1.988, 5.909, 18.189], [2.45, 4.246, 21.07], [7.945, 7.791, 23.158], [5.225, 0.796, 23.353], [7.71, 7.246, 16.784], [7.99, 2.539, 25.113], [1.172, 9.429, 21.387], [0.3, 2.55, 25.172], [6.001, 8.099, 17.198], [2.303, 7.798, 21.126], [0.085, 5.984, 19.338], [5.077, 6.102, 19.779], [0.298, 9.553, 25.174], [6.697, 4.29, 24.74], [7.779, 7.763, 21.059], [9.244, 4.422, 19.599], [9.059, 9.56, 21.43], [9.43, 0.989, 15.628], [6.524, 6.144, 21.213], [7.945, 4.288, 23.155], [7.99, 9.536, 25.119], [5.224, 4.296, 23.35], [1.447, 7.801, 24.744], [-0.025, 0.798, 23.356], [5.17, 2.707, 19.865], [2.695, 7.807, 23.158], [6.958, 2.193, 16.718], [6.669, 2.663, 21.26], [7.945, 0.788, 23.16], [5.224, 7.799, 23.352], [9.112, 2.379, 21.333], [8.226, 0.732, 17.129], [-0.027, 7.8, 23.358], [4.109, 2.546, 23.639], [6.696, 7.791, 24.743], [4.436, 2.62, 17.812], [9.164, 7.595, 19.58], [1.445, 0.8, 24.748], [7.994, 6.035, 25.113], [9.36, 2.545, 23.642], [6.301, 7.899, 19.339], [5.548, 2.544, 25.167], [2.741, 9.552, 25.118], [6.273, 4.42, 19.462], [4.95, 9.704, 17.918], [7.757, 4.43, 20.999], [3.434, 0.599, 17.542], [7.628, 0.772, 21.037], [0.701, 0.678, 19.58], [8.525, 0.295, 19.227], [5.064, 9.61, 19.999], [2.696, 4.299, 23.154], [2.746, 6.051, 25.108], [2.743, 2.554, 25.116], [9.362, 6.045, 23.641], [1.239, 3.937, 19.292], [6.972, 9.838, 16.124], [3.833, 6.039, 21.463], [9.358, 9.548, 23.645], [6.694, 0.791, 24.745], [3.747, 9.559, 21.558], [5.552, 6.044, 25.164], [4.113, 6.047, 23.636], [3.935, 2.748, 21.465], [-0.026, 4.295, 23.356], [1.276, 6.003, 21.014], [9.023, 6.062, 21.581], [1.45, 4.298, 24.742], [4.108, 9.548, 23.643], [5.547, 9.544, 25.171], [2.696, 0.805, 23.161], [2.306, 7.108, 15.849], [1.121, 8.011, 19.258], [0.952, 4.175, 16.499], [9.829, 7.561, 15.156], [2.146, 0.66, 21.136], [1.25, 2.029, 14.466], [9.467, 8.077, 13.182], [2.701, 7.717, 17.783], [2.302, 9.558, 17.248], [4.616, 6.709, 17.639], [2.033, 5.231, 14.192], [4.004, 4.464, 15.967], [3.747, 6.38, 14.618], [3.508, 0.739, 19.611], [9.653, 2.227, 17.858], [3.686, 7.905, 19.639], [5.322, 2.886, 15.909], [0.334, 2.224, 16.21], [5.488, 10.07, 14.836], [6.544, 9.493, 21.353], [10.05, 4.657, 14.331], [10.128, 9.448, 19.572], [10.165, 6.541, 17.299], [1.291, 3.592, 13.4], [3.748, 4.418, 19.454], [10.335, 2.547, 19.726], [4.416, 1.012, 15.706], [2.706, 4.031, 17.652], [5.849, 2.986, 13.979], [7.717, 4.615, 13.099], [9.072, 9.785, 12.343], [9.479, 9.219, 17.4], [5.484, 6.096, 13.787], [6.05, 0.88, 19.684], [1.335, 2.502, 21.334], [0.661, 5.931, 15.576]]}, "run_times": ["melt and quench of 2 cells with the learned potential PET-MAD, 64 runs (180 atoms): 2,368 to 6,278 s each on 4 vCPUs (AMD EPYC, Intel Xeon).", "r²SCAN relaxation, 126 runs (180 atoms): 95 to 953 s each on 16 vCPUs (AMD EPYC, Intel Xeon).", "HSE06 single point, 4 runs (180 atoms): 495 to 912 s each on 16 vCPUs (AMD EPYC, Intel Xeon)."]}